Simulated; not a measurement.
{"material": "amorphous Ta₅₁Zr₄₉ oxide", "family": "amorphous high-κ oxides", "design": {"base": "Zr", "second": "Ta", "second_percent": 51, "third": null, "third_percent": 0, "fourth": null, "fourth_percent": 0, "nitrogen": 0}, "nominal_atomic_percent": {"O": 69.28, "Ta": 15.67, "Zr": 15.05}, "method": "The learned potential PET-MAD-S 1.6 cooled 6 melts of about 102 atoms (starting temperature 4000 to 4500 K) at 88 to 98 K/ps, with its pressure corrected to DFT's, to 45% of their starting temperature, and then to 300 K in a few ps. r²SCAN+rVV10 then relaxed each glass's atoms and volume at 0 K. Springs kept the hot anions from pairing. So fast a quench leaves more disorder than a real glass has, and the composition may really crystallise or unmix. VASP then calculated the cells in r²SCAN+rVV10 at one k-point, without spin. A cell counts as relaxed if no force is over 0.15 eV/Å. A learned potential proposes how the ions follow a strain or a field, and directions in which it slides are pinned. That can leave one cell's modulus a fifth too high. The moduli are Voigt's averages, an upper bound. Neighbours are counted within 1.32 times the cation's usual distance to its three nearest anions, and their means are over the cations. The mean bond length averages each kind of bond's median. The formation energy is from the elements' crystals and molecules, whose runs had their own cutoff and k-meshes, with no correction. The electrons' responses are plain r²SCAN's. The spectrum is of independent electrons on a finer mesh, with the empty bands raised by HSE06's shift. Tauc's line is fitted where α is 30,000 to 200,000 per cm, and no gap is given where it ends well below the cells' lowest transitions. The index is at 633 nm, from ε∞ in a finite field, with that spectrum's dispersion.", "check_against_measurements": {"summary": "Against measurements on dense films and bulk glasses of oxides and oxynitrides, this method's mean error, and its root-mean-square error in a change, were: density 1% low and 5% (45 cases); Young's modulus 18% low and 21% (29 cases); index 1% high and 3% (34 cases); dielectric constant κ 3% low and 37% (76 cases); Tauc gap 13% low and 23% (31 cases, and 1 with no value). Over amorphous materials of all sorts, they were 1% high and 2% for 50 bond lengths, and 1% high and 13% for 53 coordination numbers. No formation energy or thermal conductivity was compared.", "properties": {"density": {"bar": "met", "least_change_taken_as_resolved": "12%"}, "Young's modulus": {"bar": "missed, with an error in a change of 21% (23% among films), against a bar of 11% and 64% for predicting no change", "least_change_taken_as_resolved": "26%"}, "refractive index": {"bar": "missed, with an error in a change of 4.1% among films, against a bar of 3.5% and 19% for predicting no change", "least_change_taken_as_resolved": "7%"}, "dielectric constant κ": {"bar": "missed, with an error in a change of 37% (45% among films), against a bar of 15% and 90% for predicting no change", "least_change_taken_as_resolved": "57%"}, "Tauc gap": {"bar": "missed, with an error in a change of 23%, against a bar of 9% and 39% for predicting no change", "least_change_taken_as_resolved": "26%"}, "mean bond length": {"bar": "missed, with an error in a change of 2.7% among films, against a bar of 2% and 22% for predicting no change", "least_change_taken_as_resolved": "4%"}, "mean coordination number": {"bar": "missed, with an error in a change of 13% (15% among films), against a bar of 10% and 69% for predicting no change", "least_change_taken_as_resolved": "17%"}}}, "known_limit": "In the comparison with measurements, five of nine films with much La or Zr had a calculated κ of 1.6 to 1.8 times the measured one, though two of LaLuO₃ had a third too little. So a rise in κ that comes from adding either may not be real.", "density_g_per_cm3": {"mean": 6.881, "standard_error": 0.072, "cells": 6}, "youngs_modulus_gpa": {"mean": 114.93, "standard_error": 5.254, "cells": 6}, "refractive_index": {"mean": 2.153, "standard_error": 0.011, "cells": 4}, "static_dielectric_constant": {"mean": 20.087, "standard_error": 0.502, "cells": 4}, "tauc_gap_ev": {"mean": 4.799, "standard_error": 0.066, "cells": 4}, "mean_coordination": {"mean": 6.234, "standard_error": 0.051, "cells": 6}, "mean_bond_length_angstrom": {"mean": 2.058, "standard_error": 0.004, "cells": 6}, "formation_energy_ev_per_atom": {"mean": -3.325, "standard_error": 0.005, "cells": 6}, "reuss_lower_bound_on_youngs_modulus_gpa": 98.488, "neighbours": {"O": {"Ta": {"number": 1.333, "median_distance_angstrom": 1.975}, "Zr": {"number": 1.432, "median_distance_angstrom": 2.135}}, "Ta": {"O": {"number": 5.885, "median_distance_angstrom": 1.975}}, "Zr": {"O": {"number": 6.598, "median_distance_angstrom": 2.135}}}, "spectrum": {"note": "Near and below the gap it includes the defect states that so fast a quench leaves.", "photon_energy_ev": [3.8, 4.3, 4.8, 5.3, 5.8, 6.3, 6.8, 7.3, 7.8], "epsilon_2": [0.0, 0.0, 0.035, 0.546, 2.058, 4.063, 5.441, 5.962, 5.716]}, "notes_on_the_results": {"remarks": ["HSE06's highest filled and lowest empty levels at Γ, which may be a defect's, lie 4.88, 4.71, 4.65, 4.62 eV apart in the cells. It puts the six levels on each side of the gap 1.08 eV further apart, on average, than r²SCAN does.", "Tauc's line is fitted to the cells' mean r²SCAN spectrum of independent electrons, raised by that much, where α is 30,000 to 200,000 cm⁻¹. α first reaches 10,000 cm⁻¹ at 4.95 eV and 100,000 cm⁻¹ at 5.50 eV.", "The cells' own indices are 2.122, 2.152, 2.162, 2.175, and those cells' mean density is 6.814 g/cm³."]}, "run_times": ["melt and quench on the learned potential PET-MAD-S 1.6 (with VASP's single points, to correct its pressure), 6 runs (101 to 104 atoms): 6,889 to 23,918 s each on 4 vCPUs (AMD EPYC).", "r²SCAN+rVV10 relaxation in VASP, 6 runs (101 to 104 atoms): 391 to 1,819 s each on 16 vCPUs (AMD EPYC, Intel Xeon).", "r²SCAN response to a field in VASP, 4 runs (101 to 104 atoms): 2,574 to 5,003 s each on 16 vCPUs (AMD EPYC).", "r²SCAN+rVV10 force constants in VASP, 4 runs (101 to 104 atoms): 647 to 906 s each on 16 vCPUs (AMD EPYC).", "r²SCAN+rVV10 elastic constants in VASP, 6 runs (101 to 104 atoms): 787 to 1,692 s each on 16 vCPUs (AMD EPYC, Intel Xeon).", "HSE06 levels in VASP, 4 runs (101 to 104 atoms): 177 to 299 s each on 16 vCPUs (AMD EPYC, Intel Xeon).", "r²SCAN optical spectrum in VASP, 4 runs (101 to 104 atoms): 680 to 1,170 s each on 16 vCPUs (AMD EPYC)."]}